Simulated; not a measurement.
{"formula": "RuPS", "space_group": "P2_1/c", "property": "point defect", "of": {"defect": "As on S's site"}, "method": {"name": "r²SCAN supercell at one k-point, searched from several starting structures in PBEsol, corrected for its size, and set against HSE06's band edges", "program": "VASP 6.6.1, with our DFT code for the band edges and the permittivity, and pydefect 0.10.1 for the correction", "known_error": "Twenty-four acceptors' levels were 0.26 eV from measured ones on average, and mostly too deep; formation energies were 0.5 eV off for Schottky and Frenkel pairs, nearly all in halides, and a like calculation of neutral oxygen vacancies was 0.8 eV off."}, "notes": ["Charges from +1 to −1 were calculated, in a supercell of 72 atoms whose images lie 11.0 Å apart. There, at one mean-value k-point, away from Γ, VASP relaxed ten defect structures with PBEsol, and then, with r²SCAN, the best at each charge that the defect held. A relaxation stops, often at its first step in the second functional, once it is predicted to gain under 4 meV more in the first or 8 meV in the second, and that gain is counted. One that runs out of steps may have up to 50 meV left. The size correction (after Kumagai and Oba) uses a static permittivity of 22 to 25 by axis.", "Only the nearest neighbours are listed, so longer bonds may be left out."], "caution": "The crystal's structure or ground state is in some doubt; see the notes after the results.", "structure": {"cell": {"a": 5.747, "b": 5.772, "c": 5.812, "beta": 110.7}, "sites": [["Ru", "4e", 0.226, 0.0023, 0.2073], ["P", "4e", 0.3489, 0.1216, 0.6278], ["S", "4e", 0.1646, 0.6211, 0.309]], "relaxed_in": "r²SCAN", "starting_structure": "a calculated one from the Materials Project"}, "values": {"host_band_gap_eV": 1.24, "stable_charges": [1, -1], "transition_levels": [{"charges": "+1/-1", "above_valence_band_eV": 0.46, "below_conduction_band_eV": 0.78}], "formation_energy_with_fermi_level_at_valence_band_top_eV": {"+1": 0.49, "-1": 1.4}, "formation_energy_with_fermi_level_in_mid_gap_eV": 0.79, "growth_for_these_energies": {"favours_the_defect": "most", "chemical_potentials_from_elements_at_0_K_eV": {"As": 0.0, "S": -0.31}, "in_equilibrium_with": ["the phases into which the crystal would decompose, in its place", "solid RuS₂ from the Materials Project", "solid RuAsS from the Materials Project"]}}, "ground_state": {"method": "r²SCAN", "program": "our DFT code", "energy_above_hull_meV_per_atom": 92, "magnetic_order": "none"}, "notes_on_the_results": {"notes": ["Aligned by the mean electrostatic potential, HSE06's valence-band top lies 0.44 eV below r²SCAN's, and its conduction-band bottom 0.10 eV above r²SCAN's, whose gap is 0.69 eV with the supercell's settings. Unless it is said below, a deep level stays put while those edges move, so its depth changes by that edge's shift.", "The level (+1/−1) takes more than one electron at once (negative U), and there the charge 0 lies 0.44 eV higher by a hydrogen-like estimate.", "At a charge of −1, it has 1 P at 2.28 Å and 3 Ru at 2.39 to 2.41 Å, where S had 1 P at 2.23 Å and 3 Ru at 2.33 Å. At a charge of +1, it has 1 P at 2.29 Å and 3 Ru at 2.37 to 2.49 Å, where S had 1 P at 2.23 Å and 3 Ru at 2.33 Å.", "These energies put the crystal 12 meV per atom above its competing phases of other formulas, which is within the functional's error, so it is taken as level with them, which narrows the chemical potentials' range or fixes them.", "The remaining notes are on the crystal's structure and ground state.", "The crystal lies 92 meV per atom above another structure of this formula, one from our own calculations in space group P2_1/c too but with its atoms arranged differently.", "At its size, the gap in r²SCAN is typically 20 to 40% too narrow, by our tests, and can be under half the real one."]}, "run_times": {"this_property": ["Our DFT code, r²SCAN single point (12 atoms, 48 k-points): 8 s on 4 vCPUs (AMD EPYC).", "Our DFT code, HSE06 single point with band energies (12 atoms, 90 k-points, bands at 5 k-points): 2.1 min on 16 vCPUs (AMD EPYC).", "Our DFT code, r²SCAN single point with band energies (12 atoms, 96 k-points, bands at 4 k-points): 9 s on 4 vCPUs (AMD EPYC).", "Our DFT code, r²SCAN DFPT Γ-point phonons, permittivity and Born charges with their ground state (12 atoms, 150 k-points, further k-points of its own for the field's response): 54 s on 16 vCPUs (AMD EPYC).", "pydefect, finite-size charge corrections, 10 runs: 2 to 4 s each on 4 vCPUs (Intel Xeon), summing to 22 s.", "Its runs, timed or not, include those on the perfect crystal, and any on an element, but not those behind its hull of competing phases."]}}